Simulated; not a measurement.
{"formula": "MoCr2Pt9", "space_group": "P4/mmm", "property": "relaxed structure and formation energy", "method": {"name": "r²SCAN", "program": "our DFT code", "known_error": "On magnetic metals in our tests, it missed measured formation enthalpies by 0.08 eV per atom and volumes by 2% on average. Its competing phases and elements may have used any of our builds. Put on one zero, their energies agreed within 0.13 meV per atom in nine of ten, but about one magnetic run in fifty ended in another state."}, "notes": ["A learned potential took the relaxation's first steps, and DFT finished it. No distortion of lower symmetry was looked for, except any that an order of spins or orbitals brings, so the crystal may be unstable against one.", "The values with spin–orbit coupling rest on a further run, with no atom moved and the spins started along c. All the others leave it out. In our tests on six compounds, our DFT code and VASP differed by 0.01 eV per atom on average in the coupling's effect on the formation energy.", "The hull is built from a list of measured and predicted phases of these elements, in the same method. Most of those were relaxed by a learned potential and then loosely by DFT, which in a few left the potential's cell as it was.", "In our tests the cohesive energies of 22 transition metals missed by 0.4 eV per atom on average, and a compound carries its elements' errors in proportion.", "The states at the Fermi level are averaged over about 0.1 eV.", "A label such as Pt1 counts that element's sites, in the structure's order.", "The formation energy is relative to bcc Mo, antiferromagnetic bcc Cr and fcc Pt.", "Our list of phases has no other structure of this formula, so none was compared.", "r²SCAN puts the magnetic metals Cr, Fe and Co too low in energy beside many of their compounds, so one that has been made can seem unstable, most of all where that element is among its competing phases. In our tests, the formation energies of CoSb, Co₂P, Zr₂Co, HfCo₂, FeGe, FeSi and Cr₃Si lay about 0.1 to 0.2 eV per atom above measured ones, but those of Pt's alloys with Cr or Fe (CrPt₃, FePt, FePt₃ and Fe₃Pt) lay about as far below.", "r²SCAN can give a metal moments that are too large, or that the real one lacks, and can choose the wrong order."], "structure": {"cell": {"a": 3.913, "c": 11.76}, "sites": [["Mo", "1a", 0, 0, 0], ["Cr", "2g", 0, 0, 0.3385], ["Pt", "1c", 0.5, 0.5, 0], ["Pt", "2e", 0, 0.5, 0.5], ["Pt", "2h", 0.5, 0.5, 0.333], ["Pt", "4i", 0, 0.5, 0.1649]], "relaxed_in": "r²SCAN", "before_relaxation": {"source": "a calculated one from the Alexandria database", "space_group": "P4/mmm", "cell": {"a": 3.939, "c": 11.819}, "sites": [["Mo", "1a", 0, 0, 0], ["Cr", "2g", 0, 0, 0.3388], ["Pt", "1c", 0.5, 0.5, 0], ["Pt", "2e", 0, 0.5, 0.5], ["Pt", "2h", 0.5, 0.5, 0.3333], ["Pt", "4i", 0, 0.5, 0.1656]]}}, "values": {"formation_energy_eV_per_atom": -0.312, "energy_above_hull_meV_per_atom": 19, "cohesive_energy_eV_per_atom": 5.62, "band_gap_eV": 0.0, "states_at_fermi_level_per_eV_per_atom": 1.03, "unenhanced_sommerfeld_coefficient_mJ_per_K2_per_mol_of_atoms": 2.44, "density_g_per_cm3": 18.04, "volume_Å3_per_atom": 15.0, "magnetic_order": "ferromagnetic", "kind_of_order_is_decided_in_this_method": true, "net_moment_μB_per_formula_unit": 7.45, "formation_energy_with_spin_orbit_eV_per_atom": -0.299, "band_gap_with_spin_orbit_eV": 0.0, "states_at_fermi_level_with_spin_orbit_per_eV_per_atom": 1.01, "dimensions_of_bonding": 3, "is_polar": false, "nearest_neighbours_Å": {"Cr–Pt": 2.73, "Mo–Pt": 2.75, "Pt–Pt": 2.75}, "neighbours": {"Mo": "12 Pt (8 at 2.75 and 4 at 2.77 Å) [cuboctahedron]", "Cr": "12 Pt (4 at 2.73, 4 at 2.77 and 4 at 2.83 Å) [cuboctahedron]", "Pt1": "8 Pt at 2.75 Å and 4 Mo at 2.77 Å [cuboctahedron]", "Pt2": "4 Cr at 2.73 Å and 8 Pt at 2.77 Å [cuboctahedron]", "Pt3": "4 Cr at 2.77 Å and 8 Pt (4 at 2.77 and 4 at 2.78 Å) [cuboctahedron]", "Pt4": "2 Mo at 2.75 Å, 8 Pt (2 at 2.75, 4 at 2.77 and 2 at 2.78 Å) and 2 Cr at 2.83 Å [cuboctahedron]"}, "shortest_distances_of_other_pairs_Å": {"Cr–Cr": 3.8, "Mo–Mo": 3.91, "Mo–Cr": 3.98}, "lowest_mixture_of_other_formulas": [{"formula": "MoPt4", "space_group": "I4/m", "share_of_atoms": 0.417, "formation_energy_eV_per_atom": -0.279, "structure_is_by_analogy": true}, {"formula": "CrPt3", "space_group": "Pm-3m", "share_of_atoms": 0.333, "formation_energy_eV_per_atom": -0.334, "structure_is_from": "the Materials Project"}, {"formula": "CrPt2", "space_group": "I4/mmm", "share_of_atoms": 0.25, "formation_energy_eV_per_atom": -0.413, "structure_is_from": "our own calculations"}], "energy_above_that_mixture_meV_per_atom": 19}, "run_times": {"relaxation_and_ground_state": ["The learned potential PET-OMat, first guess at the structure, which DFT may not use (12 atoms): 8 s on 4 vCPUs (Intel Xeon).", "Our DFT code, r²SCAN single point, 4 runs (12 atoms, spin-polarised): from 19 s (50 k-points) to 42 s (256 k-points, light settings) on 4 vCPUs (AMD EPYC), summing to 2.2 min.", "Our DFT code, r²SCAN single point, 14 runs (spin-polarised): from 10 s (24 atoms, 128 k-points, light settings) to 65 s (48 atoms, 64 k-points, light settings) on 16 vCPUs, summing to 7.3 min.", "Our DFT code, r²SCAN relaxation, 3 runs (spin-polarised): from 13 s (12 atoms, 196 k-points, 4 steps) to 2.7 min (48 atoms, 60 k-points, 5 steps) on 16 vCPUs, summing to 3.5 min.", "Our DFT code, r²SCAN single point with band energies (12 atoms, 648 k-points, bands at 126 k-points, spin-polarised): 32 s on 16 vCPUs (Intel Xeon).", "Our DFT code, r²SCAN single point with density of states (12 atoms, 128 k-points, 1,024-point k-mesh for the density of states, spin-polarised): 19 s on 16 vCPUs (AMD EPYC).", "Our DFT code, r²SCAN+SOC single point with density of states (12 atoms, 128 k-points, 1,024-point k-mesh for the density of states): 43 s on 16 vCPUs (Intel Xeon).", "Together these used 3.5 vCPU-hours."]}}